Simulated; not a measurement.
{"subject": "A step of wet etching: the Ti–O bond of Ti(OH)₃–OTi(OH)₃, attacked in water by HF₂⁻, with 1 further water molecule", "context": "The cluster is a free molecule that stands for one site of TiO₂, with no lattice to hold it. A metal starts with at most four neighbours here, fewer than it has in many solids, and so may react far more easily than its film. Its levels include its uptake of water, which is taken to be fast, so they aren't like for like with a nonmetal's. It can take up only the case's own few waters, which it shares with any second metal, so it may still have too few. The etchant is met in buffered and dilute HF. Clusters and etchants are crossed systematically, so this needn't be a workable etch, and one step's rate isn't a film's etch rate.", "cluster_smiles": "[OH][Ti]([OH])([OH])[O:2][Ti:1]([OH])([OH])[OH]", "etchant_smiles": "[F-:3].F", "numbered_atoms": "1 is the centre, 2 leaves it, and 3 or an atom like it attacks. Protons on N, O, S and halogens are free to move, so the names are of the starting forms.", "total_charge": -1, "method": {"search": "A learned potential (OrbMol-v2), with a correction for the solvent that we fitted to DFT, searched at random for the complexes, intermediates and saddles, with protons passing directly or by way of the other molecules. It kept only paths on which the named etchant breaks the named bond, though a water may bind the centre too, and which leave the cluster's other bonds whole. So an attack by another of the molecules, on another bond or on a capping group may be faster. It also left out structures with a further bridge to a metal, which can be much lower. Most of that search ran on a quicker network that we taught to copy the potential, which then refined the lowest. A second search tried more of the waters on each metal, and other ways of sharing them and their protons, at the minima and saddles of the likelier paths, and a third did so again at those that then seemed to decide the barrier. DFT converged those that seemed clearly lower, and ωB97M-V chose among them. B3LYP-D4 binds each of a metal's ligands about 10 kJ/mol more weakly than ωB97M-V. That, and its liking for H₃O⁺, were then allowed for in choosing those forms, the paths and the side wells. All structures are closed shells, so no path by way of radicals, or of the solid's own electrons and holes, was searched.", "structures_and_vibrations": "B3LYP-D4 in PySCF, in a C-PCM continuum of water with SMD's radii (but at least 2 Å for metals), then converged the lowest candidates, followed each saddle downhill to both its ends by relaxations in short steps, and gave the vibrations, by differences of its forces. Its basis is def2-SVP on H to F, and def2-TZVP on heavier atoms without the main groups' f functions, with diffuse functions on N, chalcogens and halogens. Every structure, vibration and energy here is from DFT or beyond. ", "energies": "Final energies are single points by PySCF, in the def2-TZVPD basis with density fitting, in SMD's continuum of water at 25 °C, with SMD18's radii for Br and I and at least 2 Å for each metal. Elements past Kr have def2's scalar-relativistic core potentials, and there is no other relativity, no spin–orbit coupling and no counterpoise correction. The second continuum is C-PCM, with 1.2 times the van der Waals radii (1.32 Å for H, and at least 2.4 Å for metals) and no surface tensions. The values in a vacuum are on the same structures. There most ions with two or more negative charges don't bind their last electrons, which only the basis holds in. CCSD(T) is a composite estimate of its basis limit in a vacuum, with ωB97M-V's solvation energy added: Hartree–Fock in quadruple zeta, MP2's correlation extrapolated from triple and quadruple zeta (both by PySCF), and Psi4's DLPNO-CCSD(T) less its local MP2 in triple zeta, with its normal cut-offs, but for a tight one on pairs and looser ones on triples. The bases are jun-cc-pV(n+d)Z for H, B to F and Al to Cl, cc-pwCVnZ for the d block, and aug-cc-pwCVnZ less its highest diffuse shell for the heavier p block, with core potentials from Cu on. The d block's outer cores and the heavier p block's d shells are correlated, and other cores are frozen. On 14 small reactions of ours, the local approximation was 0.014 eV (0.6% of their mean size) from canonical CCSD(T) on average, and at most 0.04 eV (3%), and bound every complex a little too weakly.", "charges_and_bond_orders": "Charges, Wiberg's bond orders (both in intrinsic atomic orbitals) and frontier levels are ωB97M-V's in SMD. Atoms are numbered by their lines in that point's own structure, and angles are in degrees.", "free_energies": "A free energy adds to each method's energy the zero-point and thermal terms of a rigid rotor and harmonic oscillator, with Grimme's free-rotor entropy for soft modes, at 1 mol/L. Each state is the lowest arrangement that was found for it, with no symmetry number or entropy of conformers, so values are for one bond. Changes of conformer and of hydrogen bonds, the moves of protons away from an intermediate's centre or within the reactants' and products' complexes, and a metal's uptake of water are all taken to be fast.", "barriers_and_rates": "The barrier is the largest rise in free energy along the path, from the separate reactants, their complex, or any intermediate that is reached before that rise's top. B3LYP-D4, with estimated thermal terms, judges which minima off the path are so reached. But where such a minimum seemed deep enough to raise the barrier, and its way in lay within about 30 kJ/mol of that top, ωB97M-V at 25 °C settles it for all methods. Every method's barrier is along the path that is lowest by ωB97M-V, which needn't be its own lowest. Rates are Eyring's, with no tunnelling or recrossing. The continuum is that of pure water at 25 °C at every temperature, which is a rough stand-in for a hot or concentrated bath, and its own entropy is counted in the energy. Bringing molecules together costs a gas's entropy here, so a barrier from the separate reactants probably grows too fast with temperature, by roughly 15 kJ/mol in 100 K, and these rates give no reliable activation energy."}, "known_errors": "These calculations missed their check against measurements, in every method. On 31 measured rates of molecules in water, ωB97M-V's barriers are 13 kJ/mol (17%) off on average, which is over a hundredfold in rate. It orders 49 of 53 clearly different pairs of molecules' rates rightly, but its differences are about as far off as the measured ones are large. Against 19 etch rates of Si, Ge and their compounds, each taken as one site's barrier, it's 27 kJ/mol (30%) off, and orders only 16 of 21 clear pairs rightly, so it doesn't predict selectivities. Its 22 activation energies are 30 kJ/mol (51%) too low on average. No molecule tested an oxidation, fluoride's attack on Si, or any bond of Si or Ge but Si–O, and nothing tested HfO₂, ZrO₂, a low-k film or any III–V compound but AlN. For metals, ωB97M-V's barriers are 15 kJ/mol (29%) too low on average for eight exchanges on dissolved Al and Ga. Against nine etch rates of metals' oxides they are 44 (54%) too low, and order only 8 of 14 clear pairs rightly. The continuum alone hydrates a small ion too weakly, so with few waters the separate reactants lie too high, by tens of kJ/mol where there are none, and the levels above them are too low. The barrier can still be much higher, with so little water to carry a proton or hydrate the group that leaves. In our own tests, three new searches in place of the one, with an earlier and less thorough way of following them up, moved 102 barriers by 4 kJ/mol (6%) on average, 13 of them by over 10, and by at most 26. Converging and vibrating the structures again in a triple-zeta basis on every atom moved 21 smaller cases' barriers by 1.2 kJ/mol (1.4%) on average, and by at most 4. The forces leave out the grid's response. Adding it, on a finer grid, moved 34 structures' free energies by 0.3 kJ/mol on average (0.4% of a typical barrier), and by at most 3.", "separate_reactants": {"about": "The zero of every level is the cluster alone at 1 mol/L, and the etchant together with its waters at 1 mol/L, each in the continuum. Its metal has taken up no more water there, so the other levels include any that it then binds.", "cluster": {"centre": "Ti6", "centre's_charge": 1.53, "centre's_neighbours": [{"atoms": "Ti6–O5", "group": "O(Ti), which leaves", "length_ang": 1.803, "bond_order": 0.99, "charge": -0.75, "hydrogen_bonds_accepted": 0}, {"atoms": "Ti6–O7", "group": "OH", "length_ang": 1.813, "bond_order": 0.99, "charge": -0.79, "hydrogen_bonds_accepted": 0, "angle_from_the_leaving_atom": 113}, {"atoms": "Ti6–O8", "group": "OH", "length_ang": 1.843, "bond_order": 0.87, "charge": -0.8, "hydrogen_bonds_accepted": 1, "angle_from_the_leaving_atom": 102}, {"atoms": "Ti6–O9", "group": "OH", "length_ang": 1.822, "bond_order": 0.96, "charge": -0.8, "hydrogen_bonds_accepted": 0, "angle_from_the_leaving_atom": 112}], "highest_filled_eV": -11.124, "lowest_empty_eV": 0.459}, "etchant_with_its_waters": {"molecules": "HF₂⁻ + H₂O", "highest_filled_eV": -11.22, "imaginary_modes_counted_as_real_per_cm": ["16i"]}}, "mechanism": "binding first: the metal takes a new group, beside its waters or in place of one, and the bond breaks afterwards", "lowest_path_found": [{"point": "the reactants' complex", "molecules": "Ti₂H₆O₇ + HF₂⁻ + H₂O", "free_energy_at_25_C_kJ_per_mol": {"ωB97M-V": 0.4, "PBE0-D3(BJ)": -5.7, "r²SCAN-D4": -11.0, "LC-ωPBE-D3(BJ)": 5.1, "ωB97M-V in C-PCM": -3.6}, "energy_without_thermal_terms_by_ωB97M-V_kJ_per_mol": -70.3, "centre": "Ti6", "centre's_charge": 1.5, "centre's_neighbours": [{"atoms": "Ti6–O5", "group": "O(Ti), which leaves", "length_ang": 1.82, "bond_order": 0.91, "charge": -0.78, "hydrogen_bonds_accepted": 0}, {"atoms": "Ti6–O7", "group": "OH", "length_ang": 1.814, "bond_order": 0.97, "charge": -0.82, "hydrogen_bonds_accepted": 0, "angle_from_the_leaving_atom": 107}, {"atoms": "Ti6–O8", "group": "OH", "length_ang": 1.81, "bond_order": 1.0, "charge": -0.81, "hydrogen_bonds_accepted": 0, "angle_from_the_leaving_atom": 108}, {"atoms": "Ti6–O9", "group": "OH", "length_ang": 1.833, "bond_order": 0.95, "charge": -0.81, "hydrogen_bonds_accepted": 0, "angle_from_the_leaving_atom": 113}]}, {"point": "saddle 1", "what": "Between the two ends of its descents, Ti6–F10 forms.", "unstable_mode_per_cm": "100i", "that_mode_mostly_changes": ["Ti6–F10"], "free_energy_at_25_C_kJ_per_mol": {"ωB97M-V": 10.1, "PBE0-D3(BJ)": 19.8, "r²SCAN-D4": 0.8, "LC-ωPBE-D3(BJ)": 22.5, "ωB97M-V in C-PCM": 4.9}, "energy_without_thermal_terms_by_ωB97M-V_kJ_per_mol": -63.5, "centre": "Ti6", "centre's_charge": 1.5, "centre's_neighbours": [{"atoms": "Ti6–O5", "group": "O(Ti), which leaves", "length_ang": 1.801, "bond_order": 0.98, "charge": -0.77, "hydrogen_bonds_accepted": 0}, {"atoms": "Ti6–O7", "group": "OH", "length_ang": 1.839, "bond_order": 0.9, "charge": -0.83, "hydrogen_bonds_accepted": 0, "angle_from_the_leaving_atom": 112}, {"atoms": "Ti6–O8", "group": "OH", "length_ang": 1.849, "bond_order": 0.89, "charge": -0.84, "hydrogen_bonds_accepted": 0, "angle_from_the_leaving_atom": 116}, {"atoms": "Ti6–O9", "group": "OH", "length_ang": 1.826, "bond_order": 0.98, "charge": -0.79, "hydrogen_bonds_accepted": 0, "angle_from_the_leaving_atom": 106}, {"atoms": "Ti6–F10", "group": "F", "length_ang": 2.651, "bond_order": 0.09, "charge": -0.61, "hydrogen_bonds_accepted": 2, "angle_from_the_leaving_atom": 81}]}, {"point": "intermediate 1", "what": "an intermediate with the bond whole, and a new group other than water on the metal", "molecules": "Ti₂H₅O₆F + F⁻ + 2 H₂O", "free_energy_at_25_C_kJ_per_mol": {"ωB97M-V": -20.2, "PBE0-D3(BJ)": -26.4, "r²SCAN-D4": -34.4, "LC-ωPBE-D3(BJ)": -17.7, "ωB97M-V in C-PCM": -25.1}, "energy_without_thermal_terms_by_ωB97M-V_kJ_per_mol": -100.8, "centre": "Ti6", "centre's_charge": 1.55, "centre's_neighbours": [{"atoms": "Ti6–O5", "group": "O(Ti), which leaves", "length_ang": 1.807, "bond_order": 0.96, "charge": -0.79, "hydrogen_bonds_accepted": 0}, {"atoms": "Ti6–O7", "group": "OH", "length_ang": 1.791, "bond_order": 1.06, "charge": -0.8, "hydrogen_bonds_accepted": 0, "angle_from_the_leaving_atom": 108}, {"atoms": "Ti6–O8", "group": "OH", "length_ang": 1.808, "bond_order": 1.0, "charge": -0.81, "hydrogen_bonds_accepted": 0, "angle_from_the_leaving_atom": 108}, {"atoms": "Ti6–F11", "group": "F", "length_ang": 1.818, "bond_order": 0.75, "charge": -0.53, "hydrogen_bonds_accepted": 0, "angle_from_the_leaving_atom": 112}]}, {"point": "saddle 2", "what": "Between the two ends of its descents, Ti6–F10 forms.", "unstable_mode_per_cm": "145i", "that_mode_mostly_changes": ["Ti6–F10"], "free_energy_at_25_C_kJ_per_mol": {"ωB97M-V": -17.1, "PBE0-D3(BJ)": -2.1, "r²SCAN-D4": -17.8, "LC-ωPBE-D3(BJ)": -9.8, "ωB97M-V in C-PCM": -19.0}, "energy_without_thermal_terms_by_ωB97M-V_kJ_per_mol": -103.6, "centre": "Ti6", "centre's_charge": 1.42, "centre's_neighbours": [{"atoms": "Ti6–O5", "group": "O(Ti), which leaves", "length_ang": 1.926, "bond_order": 0.67, "charge": -0.76, "hydrogen_bonds_accepted": 0}, {"atoms": "Ti6–O7", "group": "OH₂", "length_ang": 2.225, "bond_order": 0.26, "charge": -0.73, "hydrogen_bonds_accepted": 0, "angle_from_the_leaving_atom": 154}, {"atoms": "Ti6–O8", "group": "O", "length_ang": 1.653, "bond_order": 1.87, "charge": -0.72, "hydrogen_bonds_accepted": 0, "angle_from_the_leaving_atom": 105}, {"atoms": "Ti6–O9", "group": "OH₂", "length_ang": 2.157, "bond_order": 0.31, "charge": -0.74, "hydrogen_bonds_accepted": 0, "angle_from_the_leaving_atom": 90}, {"atoms": "Ti6–F10", "group": "F", "length_ang": 2.468, "bond_order": 0.14, "charge": -0.73, "hydrogen_bonds_accepted": 1, "angle_from_the_leaving_atom": 89}, {"atoms": "Ti6–F11", "group": "F", "length_ang": 1.865, "bond_order": 0.65, "charge": -0.59, "hydrogen_bonds_accepted": 0, "angle_from_the_leaving_atom": 97}]}, {"point": "intermediate 2", "what": "an intermediate with the bond whole, and a new group other than water on the metal", "molecules": "Ti₂H₅O₆F₂⁻ + 2 H₂O", "free_energy_at_25_C_kJ_per_mol": {"ωB97M-V": -54.1, "PBE0-D3(BJ)": -48.0, "r²SCAN-D4": -58.1, "LC-ωPBE-D3(BJ)": -50.0, "ωB97M-V in C-PCM": -62.2}, "energy_without_thermal_terms_by_ωB97M-V_kJ_per_mol": -137.4, "centre": "Ti6", "centre's_charge": 1.48, "centre's_neighbours": [{"atoms": "Ti6–O5", "group": "O(Ti), which leaves", "length_ang": 1.931, "bond_order": 0.62, "charge": -0.78, "hydrogen_bonds_accepted": 0}, {"atoms": "Ti6–O7", "group": "O", "length_ang": 1.673, "bond_order": 1.69, "charge": -0.77, "hydrogen_bonds_accepted": 1, "angle_from_the_leaving_atom": 108}, {"atoms": "Ti6–O8", "group": "OH₂", "length_ang": 2.159, "bond_order": 0.3, "charge": -0.74, "hydrogen_bonds_accepted": 0, "angle_from_the_leaving_atom": 82}, {"atoms": "Ti6–F10", "group": "F", "length_ang": 1.882, "bond_order": 0.61, "charge": -0.61, "hydrogen_bonds_accepted": 0, "angle_from_the_leaving_atom": 140}, {"atoms": "Ti6–F11", "group": "F", "length_ang": 1.874, "bond_order": 0.63, "charge": -0.6, "hydrogen_bonds_accepted": 0, "angle_from_the_leaving_atom": 92}]}, {"point": "saddle 3", "what": "Between the two ends of its descents, Ti6–O5 breaks.", "unstable_mode_per_cm": "40i", "that_mode_mostly_changes": ["O5–Ti6"], "free_energy_at_25_C_kJ_per_mol": {"ωB97M-V": -9.8, "PBE0-D3(BJ)": 3.0, "r²SCAN-D4": -10.1, "LC-ωPBE-D3(BJ)": -6.6, "ωB97M-V in C-PCM": -7.0}, "energy_without_thermal_terms_by_ωB97M-V_kJ_per_mol": -101.2, "centre": "Ti6", "centre's_charge": 1.46, "centre's_neighbours": [{"atoms": "Ti6–O5", "group": "O(Ti), which leaves", "length_ang": 3.039, "bond_order": 0.05, "charge": -0.78, "hydrogen_bonds_accepted": 1}, {"atoms": "Ti6–O7", "group": "O", "length_ang": 1.644, "bond_order": 1.91, "charge": -0.7, "hydrogen_bonds_accepted": 0, "angle_from_the_leaving_atom": 179}, {"atoms": "Ti6–O8", "group": "OH₂", "length_ang": 2.107, "bond_order": 0.36, "charge": -0.72, "hydrogen_bonds_accepted": 0, "angle_from_the_leaving_atom": 82}, {"atoms": "Ti6–O9", "group": "OH₂", "length_ang": 2.096, "bond_order": 0.37, "charge": -0.72, "hydrogen_bonds_accepted": 0, "angle_from_the_leaving_atom": 81}, {"atoms": "Ti6–F10", "group": "F", "length_ang": 1.867, "bond_order": 0.63, "charge": -0.6, "hydrogen_bonds_accepted": 0, "angle_from_the_leaving_atom": 73}, {"atoms": "Ti6–F11", "group": "F", "length_ang": 1.889, "bond_order": 0.57, "charge": -0.59, "hydrogen_bonds_accepted": 1, "angle_from_the_leaving_atom": 75}]}, {"point": "the products' complex", "molecules": "TiH₆O₄F₂ + TiH₃O₄⁻", "free_energy_at_25_C_kJ_per_mol": {"ωB97M-V": -31.6, "PBE0-D3(BJ)": -16.1, "r²SCAN-D4": -32.3, "LC-ωPBE-D3(BJ)": -23.5, "ωB97M-V in C-PCM": -40.5}, "energy_without_thermal_terms_by_ωB97M-V_kJ_per_mol": -112.8, "centre": "Ti6", "centre's_charge": 1.52, "centre's_neighbours": [{"atoms": "Ti6–O5", "group": "OH(Ti), which leaves", "length_ang": 4.238, "bond_order": 0, "charge": -0.85, "hydrogen_bonds_accepted": 1}, {"atoms": "Ti6–O7", "group": "OH", "length_ang": 1.851, "bond_order": 0.94, "charge": -0.8, "hydrogen_bonds_accepted": 0}, {"atoms": "Ti6–O8", "group": "OH₂", "length_ang": 2.266, "bond_order": 0.25, "charge": -0.75, "hydrogen_bonds_accepted": 0}, {"atoms": "Ti6–O9", "group": "OH₂", "length_ang": 2.197, "bond_order": 0.3, "charge": -0.74, "hydrogen_bonds_accepted": 0}, {"atoms": "Ti6–F10", "group": "F", "length_ang": 1.846, "bond_order": 0.7, "charge": -0.56, "hydrogen_bonds_accepted": 0}, {"atoms": "Ti6–F11", "group": "F", "length_ang": 1.89, "bond_order": 0.59, "charge": -0.61, "hydrogen_bonds_accepted": 0}, {"atoms": "Ti6–O12", "group": "OH", "length_ang": 1.794, "bond_order": 1.1, "charge": -0.76, "hydrogen_bonds_accepted": 0}]}], "barrier": {"at_25_C_kJ_per_mol": {"ωB97M-V": 44.3, "PBE0-D3(BJ)": 51.0, "r²SCAN-D4": 48.0, "LC-ωPBE-D3(BJ)": 43.4, "ωB97M-V in C-PCM": 55.2}, "range_over_the_methods_kJ_per_mol": 11.8, "that_range_as_percent_of_ωB97M-V's_barrier": 27, "by_ωB97M-V_it_runs": "from intermediate 2 to saddle 3", "its_parts_by_ωB97M-V_kJ_per_mol": {"energy_in_a_vacuum": 55.7, "the_continuum": -19.5, "zero_point_energy": 2.1, "thermal_enthalpy": -4.3, "minus_T_times_entropy": 10.3}, "the_same_rise_by_the_structures'_B3LYP-D4_kJ_per_mol": 54.5}, "rates": [{"celsius": 25, "barrier_by_ωB97M-V_kJ_per_mol": 44.3, "log10_of_the_rate_per_second_with_1_mol_per_L_of_etchant": {"ωB97M-V": 5.0, "PBE0-D3(BJ)": 3.9, "r²SCAN-D4": 4.4, "LC-ωPBE-D3(BJ)": 5.2, "ωB97M-V in C-PCM": 3.1}}, {"celsius": 80, "barrier_by_ωB97M-V_kJ_per_mol": 45.8, "log10_of_the_rate_per_second_with_1_mol_per_L_of_etchant": {"ωB97M-V": 6.1, "PBE0-D3(BJ)": 5.1, "r²SCAN-D4": 5.5, "LC-ωPBE-D3(BJ)": 6.2, "ωB97M-V in C-PCM": 4.5}}], "ways_into_side_wells": [{"from": "intermediate 2", "to": "an intermediate with the bond whole, and a new group other than water on the metal", "point": "saddle 4", "what": "Between the two ends of its descents, H14 moves from O9 to O12, H17 moves from O3 to O9 and H20 moves from O12 to O5.", "unstable_mode_per_cm": "694i", "that_mode_mostly_changes": ["O9–H14", "O12–H14"], "free_energy_at_25_C_kJ_per_mol": {"ωB97M-V": 4.8, "PBE0-D3(BJ)": 4.4, "r²SCAN-D4": -10.8, "LC-ωPBE-D3(BJ)": 3.2, "ωB97M-V in C-PCM": 10.3}, "energy_without_thermal_terms_by_ωB97M-V_kJ_per_mol": -76.2, "centre": "Ti6", "centre's_charge": 1.45, "centre's_neighbours": [{"atoms": "Ti6–O5", "group": "O(Ti), which leaves", "length_ang": 1.926, "bond_order": 0.65, "charge": -0.86, "hydrogen_bonds_accepted": 1}, {"atoms": "Ti6–O7", "group": "O", "length_ang": 1.666, "bond_order": 1.77, "charge": -0.8, "hydrogen_bonds_accepted": 0, "angle_from_the_leaving_atom": 109}, {"atoms": "Ti6–O8", "group": "OH₂", "length_ang": 2.21, "bond_order": 0.27, "charge": -0.74, "hydrogen_bonds_accepted": 0, "angle_from_the_leaving_atom": 82}, {"atoms": "Ti6–F10", "group": "F", "length_ang": 1.89, "bond_order": 0.59, "charge": -0.63, "hydrogen_bonds_accepted": 0, "angle_from_the_leaving_atom": 138}, {"atoms": "Ti6–F11", "group": "F", "length_ang": 1.882, "bond_order": 0.62, "charge": -0.61, "hydrogen_bonds_accepted": 0, "angle_from_the_leaving_atom": 92}], "other_changing_bonds": [{"atoms": "O3–H17", "length_ang": 1.489, "bond_order": 0.21}, {"atoms": "O5–H20", "length_ang": 1.508, "bond_order": 0.19}, {"atoms": "O9–H14", "length_ang": 1.232, "bond_order": 0.4}, {"atoms": "O9–H17", "length_ang": 1.041, "bond_order": 0.62}, {"atoms": "O12–H14", "length_ang": 1.187, "bond_order": 0.44}, {"atoms": "O12–H20", "length_ang": 1.038, "bond_order": 0.63}]}], "net_reaction": {"about": "That bond's reaction with the neutral reagent, between separate molecules in the continuum with no explicit water, each at 1 mol/L but for water, which is pure. Against eight measured equilibria, ωB97M-V's net reactions are 28 kJ/mol (109%) too favourable for the four in which HF replaces a borate's OH, and 6 (47%) off on average for the rest. Against the NBS tables (Wagman et al., J. Phys. Chem. Ref. Data 11, Suppl. 2, 1982), ωB97M-V in SMD hydrates a lone HF 14 kJ/mol (43%) too weakly, and a water 4 kJ/mol (16%) too strongly, which by itself makes the side with HF too high.", "smiles": "F + [OH][Ti]([OH])([OH])[O][Ti]([OH])([OH])[OH] >> [OH][Ti]([OH])([OH])[F] + [OH][Ti]([OH])([OH])[OH]", "free_energy_at_25_C_kJ_per_mol": {"ωB97M-V": -37.7, "PBE0-D3(BJ)": -33.2, "r²SCAN-D4": -36.6, "LC-ωPBE-D3(BJ)": -39.4, "CCSD(T)": -19.1, "ωB97M-V in C-PCM": -35.1}, "energy_without_thermal_terms_by_ωB97M-V_kJ_per_mol": -18.0}, "other_saddles_or_held_points": {"about": "These are the structures' own B3LYP-D4 energies, with no thermal terms, above the reactants' complex. None is on the paths above.", "list": [{"between": ["the products' complex", "an intermediate with the bond whole, and a new group other than water on the metal"], "is_a_saddle": true, "energy_kJ_per_mol": -6.2, "changing_bonds_ang": ["O–Ti 2.92"]}, {"between": ["intermediate 1", "an intermediate with the bond whole, and a new group other than water on the metal"], "is_a_saddle": true, "energy_kJ_per_mol": 59.8, "changing_bonds_ang": ["Ti–F 2.29", "O–H 1.62", "F–H 1.11", "O–H 1.25"]}]}, "starts_in_the_search": 9907, "series": ["M(OH)₃–OM(OH)₃, in which what changes is the element M", "Ti(OH)₃–OTi(OH)₃ with each etchant"], "structures_ang": {"the separate cluster": ["O -1.790 0.089 1.139", "Ti -1.067 1.429 0.166", "O -0.587 2.858 1.194", "O -2.197 2.038 -1.131", "O 0.405 0.627 -0.563", "Ti 1.207 -0.985 -0.468", "O 2.856 -0.917 0.282", "O 0.030 -1.947 0.574", "O 1.415 -1.752 -2.107", "H -1.312 -0.775 1.121", "H -0.229 2.789 2.094", "H -2.827 1.477 -1.610", "H 3.134 -0.312 0.989", "H 0.258 -2.747 1.076", "H 0.703 -1.872 -2.757"], "the reactants' complex": ["O 1.424 -1.439 -1.364", "Ti 0.780 0.165 -1.902", "O -1.014 0.087 -2.148", "O 1.551 0.688 -3.481", "O 1.106 1.340 -0.549", "Ti 0.700 1.510 1.217", "O -1.109 1.589 1.335", "O 1.337 0.052 2.079", "O 1.460 2.997 1.972", "F 0.858 -2.341 1.057", "F -1.424 -2.658 1.112", "O -2.491 -0.420 0.096", "H 1.231 -1.826 -0.470", "H -1.625 -0.118 -1.394", "H 2.510 0.712 -3.629", "H -1.685 0.887 0.936", "H 1.176 -0.871 1.750", "H 1.226 3.906 1.723", "H -0.369 -2.523 1.092", "H -2.180 -1.275 0.478", "H -3.460 -0.462 0.090"], "saddle 1": ["O -0.350 -1.725 -2.824", "Ti 0.407 -0.634 -1.512", "O 1.314 0.493 -2.665", "O 1.855 -1.291 -0.616", "O -0.630 0.602 -0.621", "Ti -0.734 1.655 0.836", "O 0.882 1.772 1.706", "O -2.248 1.440 1.876", "O -0.993 3.348 0.204", "F -0.597 -0.706 2.035", "F 1.681 -0.944 2.139", "O -0.875 -2.021 -0.215", "H -0.059 -1.591 -3.739", "H -0.526 -2.922 -0.134", "H 1.895 -1.232 0.364", "H 1.383 0.968 1.938", "H -2.261 0.615 2.390", "H -0.732 3.640 -0.684", "H 0.602 -0.874 2.132", "H 0.845 1.046 -3.310", "H -0.858 -1.635 0.697"], "intermediate 1": ["O -0.901 1.730 0.821", "Ti -0.797 0.334 1.929", "O -1.267 0.778 3.651", "O -1.894 -0.997 1.369", "O 0.934 -0.282 1.870", "Ti 2.233 -0.522 0.637", "O 2.566 1.065 -0.124", "O 1.580 -1.607 -0.653", "O -0.041 -0.201 -2.314", "F 0.520 2.087 -1.245", "F 3.737 -1.225 1.378", "O -2.317 -1.319 -1.282", "H -0.355 1.909 -0.015", "H -2.298 -2.254 -1.536", "H 1.003 -1.195 -1.352", "H 0.159 0.720 -1.974", "H -1.171 1.677 4.006", "H 1.806 1.546 -0.589", "H -2.075 -1.149 0.401", "H 0.096 -0.175 -3.273", "H -1.517 -0.921 -1.706"], "saddle 2": ["O -1.739 -0.394 -3.305", "Ti -0.818 -0.739 -1.742", "O 0.572 -1.965 -2.032", "O -1.981 -1.356 -0.493", "O -0.075 0.695 -1.040", "Ti 0.096 1.625 0.637", "O -0.288 1.935 2.806", "O 1.471 2.529 0.481", "O 1.025 -0.116 1.507", "F -1.598 0.101 1.583", "F -1.287 2.843 0.345", "O 2.463 -1.628 -0.120", "H -1.533 0.354 -3.887", "H 0.254 -0.663 1.751", "H 0.393 -2.878 -2.306", "H 1.596 -0.673 0.895", "H 1.833 -1.794 -0.868", "H -0.636 2.807 3.053", "H -1.913 -0.846 0.376", "H -1.039 1.303 2.868", "H 3.203 -1.139 -0.512"], "intermediate 2": ["O 2.752 -1.501 1.746", "Ti 1.639 -0.738 0.484", "O 2.466 0.758 -0.124", "O 1.357 -1.934 -0.934", "O 0.051 -0.384 1.130", "Ti -1.490 0.780 1.132", "O -1.365 1.826 -0.168", "O -2.391 -0.927 0.163", "O -1.128 -1.873 -1.951", "F -3.233 0.876 1.836", "F -0.820 1.767 2.576", "O 1.011 2.937 -0.777", "H 2.420 -1.992 2.514", "H 1.145 3.670 -0.156", "H -1.933 -1.284 -0.658", "H -1.141 -1.223 -2.670", "H 1.975 1.593 -0.360", "H -3.329 -0.823 -0.059", "H 2.086 -2.196 -1.518", "H -0.182 -1.907 -1.648", "H 0.110 2.576 -0.558"], "saddle 3": ["O 3.266 0.763 -1.802", "Ti 1.770 -0.108 -1.108", "O 0.673 -0.682 -2.503", "O 2.216 -1.632 -0.035", "O 0.851 0.851 -0.065", "Ti -1.505 -0.741 1.008", "O -2.760 -1.619 1.606", "O -2.520 1.080 0.701", "O -0.034 -2.233 1.082", "F -0.717 0.100 2.477", "F -1.543 -1.001 -0.863", "O -0.799 2.879 -0.040", "H 3.536 1.658 -1.550", "H -0.084 2.173 -0.053", "H -3.276 1.056 0.093", "H 0.109 -2.658 1.942", "H 0.883 -2.048 0.677", "H -1.930 1.853 0.413", "H -0.247 -0.799 -2.190", "H -0.557 3.483 0.677", "H 2.669 -2.375 -0.465"], "the products' complex": ["O 1.675 3.719 0.827", "Ti 1.089 2.201 0.470", "O -0.565 1.846 1.317", "O 0.801 1.951 -1.383", "O 2.254 0.820 1.018", "Ti -0.540 -2.017 -0.435", "O -0.824 -3.397 0.765", "O -0.536 -0.284 -1.895", "O -1.508 -0.574 0.910", "F 0.099 -3.029 -1.841", "F -2.319 -2.083 -1.070", "O 1.024 -1.381 0.174", "H -2.444 -0.468 0.681", "H -0.156 -3.567 1.449", "H -1.432 -0.023 -2.156", "H -1.152 0.352 1.072", "H 3.128 0.913 1.422", "H -0.035 0.565 -1.724", "H -1.017 2.435 1.938", "H 0.921 2.626 -2.066", "H 1.537 -0.605 0.525"], "saddle 4": ["O 0.769 1.357 2.676", "Ti 0.085 1.227 0.939", "O -1.556 1.679 0.876", "O 1.142 2.274 -0.243", "O 0.289 -0.493 0.288", "Ti 1.868 -1.486 -0.189", "O 3.117 -1.057 0.825", "O 2.086 0.181 -1.623", "O -3.360 0.239 -0.143", "F 2.530 -2.426 -1.689", "F 1.186 -3.077 0.550", "O -1.853 -1.611 -0.511", "H 0.232 1.680 3.414", "H -2.651 -0.745 -0.359", "H 1.826 1.058 -1.224", "H -4.026 0.014 0.527", "H -2.682 0.888 0.306", "H 2.970 0.294 -2.004", "H 0.752 3.000 -0.752", "H -0.954 -1.189 -0.208", "H -1.768 -1.807 -1.458"]}, "run_times": ["search by a learned potential (OrbMol-v2) plus a model of solvation, 5 runs (6 to 21 atoms): 59 to 1,979 s each on 16 vCPUs (AMD EPYC, Intel Xeon).", "convergence of saddles, with the descents to their ends, by B3LYP-D4 in C-PCM water, in PySCF, 16 runs (21 atoms): 255 to 1,085 s each on 8 vCPUs (AMD EPYC, Intel Xeon).", "relaxation of the lowest candidates by B3LYP-D4 in C-PCM water, in PySCF, 7 runs (15 to 21 atoms): 174 to 545 s each on 8 vCPUs (AMD EPYC, Intel Xeon).", "vibrations by B3LYP-D4 in C-PCM water, in PySCF, 10 runs (15 to 21 atoms): 313 to 1,058 s each on 16 vCPUs (AMD EPYC, Intel Xeon).", "def2-TZVPD single points in PySCF, in four functionals in SMD water, and in ωB97M-V also in C-PCM and a vacuum, 22 runs (2 to 21 atoms): 11 to 1,772 s each on 4 vCPUs (AMD EPYC, Intel Xeon).", "search by a learned potential (OrbMol-v2) plus a model of solvation, 4 runs (2 to 9 atoms): 11 to 308 s each on 4 vCPUs (AMD EPYC, Intel Xeon).", "relaxation of the lowest candidates by B3LYP-D4 in C-PCM water, in PySCF, 6 runs (2 to 9 atoms): 12 to 163 s each on 4 vCPUs (AMD EPYC).", "vibrations by B3LYP-D4 in C-PCM water, in PySCF, 6 runs (2 to 9 atoms): 7 to 149 s each on 4 vCPUs (AMD EPYC)."]}